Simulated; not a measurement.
{"material": "Sc₂Pt on Si(111)", "family": "metallic compounds on silicon and germanium", "design": {"semiconductor": "Si", "face": "(111)", "contact": "Sc2Pt"}, "name": "Sc₂Pt on Si(111)", "semiconductor": "Si", "semiconductor_face": "(111)", "contact": "Sc2Pt", "contact_structure": "relaxed from COD 2106085", "contact_space_group": "Pnma", "spin": "none, so any magnetic order is left out", "terminating_element": null, "segregated_element": null, "method": "Periodic cells of alternating semiconductor and contact, each with two interfaces and its own orientation of the contact, which takes the strain. The learned potential PET-MAD chose each cell's endings and arrangement. Our DFT code then relaxed all but the semiconductor's middle in r²SCAN (PAW, 480 eV). A barrier joins r²SCAN's Fermi level to the bulk's HSE06 band edges through the electrostatic potential in that middle, with spin–orbit coupling in the valence edge. It and the interface energy are means of the cell's two interfaces. The interface energy is against the bulk semiconductor and the strained contact, whose strain energy is the learned potential's, at the chemical potentials given, which are in the middle of any range that is left free, and against the pure element for any added atoms. That with no reservoir has each cell at the potentials that favour it least, of those that the two crystals allow. A relaxation has settled once its forces are under 0.12 eV/Å and the next step promises under 0.03 eV, or once they are under 0.35 eV/Å and two steps have gained under 0.03 eV.", "check_against_measurements": {"summary": "This method failed its comparison with measurements on such contacts. Against published barriers of 12 compound contacts on Si and Ge, half of them sputtered nitrides and most with one reading, it was 0.30 eV off (root mean square). The difference between two contacts was 0.36 eV off, which is worse than the 0.26 eV of predicting none, and had the right sign in only 7 of 18 pairs that differ by 0.2 eV or more. Three of the nitrides, including the worst miss, had an amorphous layer at the interface, which the calculation lacks, but it fails without them too. SiGe and interface energies are unchecked. So these values are this method's, and aren't known to be a real contact's.", "properties": {}}, "notes": ["every interface is clean and at 0 K; the search lets the outer 3 to 4 Å of each crystal mix, which for a reactive metal can take up most or all of the contact, as that may be only 11 Å thick", "the search is short and can miss the lowest arrangement, and the barriers have no image lowering or band bending", "the k-mesh is shifted to leave out the zone's centre, so states at a band's very edge aren't sampled; a negative barrier means that the Fermi level lies in the band, and its size is rough", "VASP supplied the band edges' small steps from the k-mesh to the true extrema, and the spin–orbit shift"], "caution": "Some of these results are doubtful; see the notes after them.", "electron_barrier_eV": 0.25, "hole_barrier_eV": 0.87, "hse06_band_gap_eV": 1.12, "interface_energy_J_per_m2": -0.04, "interface_energy_with_no_reservoir_J_per_m2": 0.06, "values_are": "means over the cells", "cells_without_a_result": 0, "barrier_standard_error_eV": 0.1, "barrier_standard_error_is": "from the 0.14 eV by which such a contact's cells usually scatter", "chemical_potentials_against_the_elements_eV": {"Si": 0.0, "Sc": -0.81, "Pt": -1.61}, "cells": [{"contact_face": "(010)", "contact_strains_percent": [0.8, -6.4], "area_angstrom2": 51.3, "formula": "Pt12Sc24Si64", "electron_barrier_eV": 0.31, "hole_barrier_eV": 0.81, "interface_energy_J_per_m2": -0.09, "k_mesh": [4, 4, 1], "largest_force_eV_per_angstrom": 0.084, "relaxation_settled": true, "thickest_mixed_layer_angstrom": 0.0, "contact_atoms": 36, "contact_atoms_over_3.6_angstrom_from_the_semiconductors": 24, "structure_from_the_learned_potential": {"lattice_angstrom": [[0.0, 6.662, 0.0], [-7.693, 0.0, 0.0], [-3.873, 2.344, 39.018]], "species": ["Sc", "Sc", "Sc", "Sc", "Pt", "Pt", "Pt", "Pt", "Sc", "Sc", "Sc", "Sc", "Si", "Si", "Si", "Si", "Si", "Si", "Si", "Si", "Si", "Si", "Si", "Si", "Si", "Si", "Si", "Si", "Si", "Si", "Si", "Si", "Si", "Si", "Si", "Si", "Si", "Si", "Si", "Si", "Si", "Si", "Si", "Si", "Si", "Si", "Si", "Si", "Si", "Si", "Si", "Si", "Si", "Si", "Si", "Si", "Si", "Si", "Si", "Si", "Si", "Si", "Si", "Si", "Si", "Si", "Si", "Si", "Si", "Si", "Si", "Si", "Si", "Si", "Si", "Si", "Sc", "Sc", "Sc", "Sc", "Pt", "Pt", "Pt", "Pt", "Sc", "Sc", "Sc", "Sc", "Pt", "Sc", "Sc", "Sc", "Pt", "Sc", "Sc", "Pt", "Pt", "Sc", "Sc", "Sc"], "cartesian_positions_angstrom": [[-4.132, 4.855, -16.084], [-1.615, 1.522, -16.084], [-6.217, 0.666, -15.974], [-7.226, 3.996, -15.976], [-4.135, 2.215, -15.884], [-1.614, 5.544, -15.884], [-5.498, 5.576, -13.966], [-0.254, 2.246, -13.964], [-2.372, 3.726, -13.611], [-3.382, 0.394, -13.61], [-0.266, 6.309, -13.468], [-5.483, 2.976, -13.468], [-5.709, 5.534, -11.536], [-0.036, 2.203, -11.536], [-3.795, 2.227, -11.409], [-1.953, 5.56, -11.41], [-7.664, 6.646, -10.615], [-5.776, 3.315, -10.614], [-3.857, 6.666, -10.572], [-1.891, 3.335, -10.573], [-7.68, 6.657, -8.258], [-5.77, 3.325, -8.258], [-3.837, 6.671, -8.227], [-1.919, 3.341, -8.228], [-1.909, 1.113, -7.465], [-3.85, 4.443, -7.465], [-7.684, 4.444, -7.462], [-5.766, 1.112, -7.462], [-5.77, 1.11, -5.104], [0.0, 4.442, -5.104], [-1.923, 1.11, -5.104], [-3.846, 4.442, -5.104], [-3.846, 2.221, -4.318], [-5.77, 5.552, -4.318], [0.0, 2.221, -4.318], [-1.923, 5.552, -4.318], [-3.846, 2.221, -1.963], [-5.77, 5.552, -1.963], [0.0, 2.221, -1.963], [-1.923, 5.552, -1.963], [-1.923, 3.331, -1.178], [-3.846, 6.662, -1.178], [-5.77, 3.331, -1.178], [0.0, 6.662, -1.178], [-1.923, 3.331, 1.178], [-3.846, 6.662, 1.178], [-5.77, 3.331, 1.178], [0.0, 6.662, 1.178], [0.0, 4.442, 1.963], [-1.923, 1.11, 1.963], [-3.846, 4.442, 1.963], [-5.77, 1.11, 1.963], [0.0, 4.442, 4.318], [-1.923, 1.11, 4.318], [-3.846, 4.442, 4.318], [-5.77, 1.11, 4.318], [-5.77, 5.552, 5.104], [0.0, 2.221, 5.104], [-1.923, 5.552, 5.104], [-3.846, 2.221, 5.104], [-7.698, 2.218, 7.46], [-5.779, 5.55, 7.461], [-3.862, 2.22, 7.462], [-1.921, 5.551, 7.465], [-3.851, 6.653, 8.224], [-1.932, 3.322, 8.224], [-5.784, 3.336, 8.255], [-7.692, 0.005, 8.256], [-3.877, 6.657, 10.569], [-1.919, 3.327, 10.568], [-5.803, 3.35, 10.61], [-7.686, 0.018, 10.611], [-3.823, 4.432, 11.403], [-1.974, 1.101, 11.404], [-0.064, 4.458, 11.528], [-5.731, 1.128, 11.53], [-5.508, 3.684, 13.465], [-0.291, 0.351, 13.469], [-3.405, 6.265, 13.603], [-2.398, 2.934, 13.611], [-0.278, 4.413, 13.958], [-5.524, 1.083, 13.962], [-4.162, 4.448, 15.88], [-1.638, 1.121, 15.88], [-7.252, 2.665, 15.97], [-6.242, 5.993, 15.974], [-4.157, 1.804, 16.08], [-1.643, 5.138, 16.078], [-0.287, 4.488, 18.407], [-5.427, 3.828, 18.302], [-0.372, 0.501, 18.302], [-3.439, 6.241, 18.409], [-5.511, 1.154, 18.409], [-2.361, 2.912, 18.408], [-1.58, 5.172, 20.711], [-1.665, 1.191, 20.606], [-4.135, 4.521, 20.609], [-6.208, 6.093, 20.61], [-7.286, 2.762, 20.609], [-4.217, 1.842, 20.712]]}, "structure_relaxed_in_r2scan": {"lattice_angstrom": [[0.0, 6.662, 0.0], [-7.693, 0.0, 0.0], [-3.869, 2.345, 39.064]], "species": ["Sc", "Sc", "Sc", "Sc", "Pt", "Pt", "Pt", "Pt", "Sc", "Sc", "Sc", "Sc", "Si", "Si", "Si", "Si", "Si", "Si", "Si", "Si", "Si", "Si", "Si", "Si", "Si", "Si", "Si", "Si", "Si", "Si", "Si", "Si", "Si", "Si", "Si", "Si", "Si", "Si", "Si", "Si", "Si", "Si", "Si", "Si", "Si", "Si", "Si", "Si", "Si", "Si", "Si", "Si", "Si", "Si", "Si", "Si", "Si", "Si", "Si", "Si", "Si", "Si", "Si", "Si", "Si", "Si", "Si", "Si", "Si", "Si", "Si", "Si", "Si", "Si", "Si", "Si", "Sc", "Sc", "Sc", "Sc", "Pt", "Pt", "Pt", "Pt", "Sc", "Sc", "Sc", "Sc", "Pt", "Sc", "Sc", "Sc", "Pt", "Sc", "Sc", "Pt", "Pt", "Sc", "Sc", "Sc"], "cartesian_positions_angstrom": [[-4.149, 4.838, -16.135], [-1.603, 1.507, -16.135], [-6.186, 0.696, -15.971], [-7.259, 4.027, -15.971], [-4.112, 2.221, -15.832], [-1.64, 5.551, -15.832], [-5.531, 5.554, -13.988], [-0.222, 2.222, -13.988], [-2.358, 3.696, -13.667], [-3.395, 0.365, -13.666], [-0.283, 6.315, -13.476], [-5.471, 2.984, -13.476], [-5.718, 5.535, -11.558], [-0.037, 2.204, -11.558], [-3.788, 2.232, -11.406], [-1.968, 5.563, -11.407], [-7.666, 6.654, -10.61], [-5.783, 3.323, -10.61], [-3.875, 6.661, -10.57], [-1.88, 3.33, -10.569], [-7.684, 6.656, -8.254], [-5.771, 3.325, -8.254], [-3.843, 6.672, -8.225], [-1.918, 3.34, -8.225], [-1.912, 1.109, -7.463], [-3.85, 4.441, -7.463], [-7.685, 4.44, -7.459], [-5.77, 1.109, -7.459], [-5.77, 1.11, -5.104], [0.0, 4.442, -5.104], [-1.923, 1.11, -5.104], [-3.846, 4.442, -5.104], [-3.846, 2.221, -4.318], [-5.77, 5.552, -4.318], [0.0, 2.221, -4.318], [-1.923, 5.552, -4.318], [-3.846, 2.221, -1.963], [-5.77, 5.552, -1.963], [0.0, 2.221, -1.963], [-1.923, 5.552, -1.963], [-1.923, 3.331, -1.178], [-3.846, 6.662, -1.178], [-5.77, 3.331, -1.178], [0.0, 6.662, -1.178], [-1.923, 3.331, 1.178], [-3.846, 6.662, 1.178], [-5.77, 3.331, 1.178], [0.0, 6.662, 1.178], [0.0, 4.442, 1.963], [-1.923, 1.11, 1.963], [-3.846, 4.442, 1.963], [-5.77, 1.11, 1.963], [0.0, 4.442, 4.318], [-1.923, 1.11, 4.318], [-3.846, 4.442, 4.318], [-5.77, 1.11, 4.318], [-5.77, 5.552, 5.104], [0.0, 2.221, 5.104], [-1.923, 5.552, 5.104], [-3.846, 2.221, 5.104], [-7.693, 2.222, 7.457], [-5.779, 5.553, 7.458], [-3.859, 2.222, 7.461], [-1.92, 5.552, 7.461], [-3.852, 6.653, 8.222], [-1.928, 3.321, 8.222], [-5.78, 3.337, 8.251], [-7.693, 0.006, 8.251], [-3.891, 6.663, 10.565], [-1.897, 3.332, 10.565], [-5.798, 3.339, 10.604], [-7.682, 0.008, 10.605], [-3.804, 4.43, 11.402], [-1.985, 1.1, 11.402], [-0.053, 4.458, 11.551], [-5.736, 1.127, 11.551], [-5.49, 3.678, 13.468], [-0.302, 0.346, 13.47], [-3.415, 6.296, 13.661], [-2.379, 2.964, 13.662], [-0.243, 4.438, 13.979], [-5.551, 1.107, 13.98], [-4.132, 4.441, 15.823], [-1.662, 1.111, 15.824], [-7.28, 2.634, 15.962], [-6.208, 5.965, 15.962], [-4.172, 1.823, 16.125], [-1.624, 5.154, 16.124], [-0.26, 4.468, 18.447], [-5.416, 3.81, 18.307], [-0.381, 0.48, 18.307], [-3.476, 6.258, 18.422], [-5.536, 1.136, 18.447], [-2.32, 2.928, 18.421], [-1.57, 5.196, 20.744], [-1.69, 1.208, 20.604], [-4.107, 4.539, 20.604], [-6.168, 6.078, 20.627], [-7.322, 2.747, 20.626], [-4.227, 1.865, 20.744]]}}, {"contact_face": "(100)", "contact_strains_percent": [-1.2, -6.4], "area_angstrom2": 102.5, "formula": "Pt22Sc41Si125", "electron_barrier_eV": 0.19, "hole_barrier_eV": 0.93, "interface_energy_J_per_m2": 0.02, "k_mesh": [4, 2, 1], "largest_force_eV_per_angstrom": 0.094, "relaxation_settled": true, "thickest_mixed_layer_angstrom": 3.0, "contact_atoms": 63, "contact_atoms_over_3.6_angstrom_from_the_semiconductors": 20, "structure_from_the_learned_potential": {"lattice_angstrom": [[7.693, 0.0, 0.0], [0.0, 13.324, 0.0], [1.823, 1.652, 36.06]], "species": ["Sc", "Sc", "Sc", "Sc", "Sc", "Sc", "Sc", "Si", "Sc", "Pt", "Sc", "Si", "Pt", "Si", "Sc", "Pt", "Pt", "Si", "Si", "Si", "Si", "Si", "Sc", "Sc", "Sc", "Si", "Si", "Si", "Si", "Si", "Si", "Si", "Si", "Si", "Si", "Si", "Si", "Si", "Si", "Si", "Si", "Si", "Si", "Si", "Si", "Si", "Si", "Si", "Si", "Si", "Si", "Si", "Si", "Si", "Si", "Si", "Si", "Si", "Si", "Si", "Si", "Si", "Si", "Si", "Si", "Si", "Si", "Si", "Si", "Si", "Si", "Si", "Si", "Si", "Si", "Si", "Si", "Si", "Si", "Si", "Si", "Si", "Si", "Si", "Si", "Si", "Si", "Si", "Si", "Si", "Si", "Si", "Si", "Si", "Si", "Si", "Si", "Si", "Si", "Si", "Si", "Si", "Si", "Si", "Si", "Si", "Si", "Si", "Si", "Si", "Si", "Si", "Si", "Si", "Si", "Si", "Si", "Si", "Si", "Si", "Si", "Si", "Si", "Si", "Si", "Si", "Si", "Si", "Si", "Si", "Si", "Si", "Si", "Si", "Si", "Si", "Si", "Sc", "Sc", "Sc", "Si", "Sc", "Sc", "Sc", "Pt", "Pt", "Pt", "Pt", "Si", "Si", "Pt", "Si", "Pt", "Si", "Sc", "Sc", "Sc", "Sc", "Sc", "Sc", "Sc", "Sc", "Sc", "Sc", "Pt", "Pt", "Pt", "Pt", "Pt", "Pt", "Sc", "Sc", "Sc", "Sc", "Sc", "Sc", "Sc", "Sc", "Sc", "Sc", "Sc", "Sc", "Pt", "Pt", "Pt", "Pt", "Pt", "Pt"], "cartesian_positions_angstrom": [[3.68, 12.809, -17.268], [3.929, 7.832, -16.698], [3.844, 4.394, -16.338], [0.6, 8.448, -16.25], [0.833, 12.02, -16.15], [5.517, 10.608, -16.186], [0.498, 4.219, -15.973], [6.116, 6.206, -15.689], [5.489, 1.622, -15.755], [2.089, 6.426, -15.199], [2.366, 1.467, -14.783], [5.794, 8.446, -14.558], [3.708, 12.312, -14.656], [7.56, 0.5, -14.374], [2.845, 9.584, -14.238], [7.629, 10.074, -14.04], [6.064, 4.422, -13.959], [2.086, 4.469, -13.716], [5.93, 11.967, -13.795], [4.086, 3.204, -13.631], [1.521, 12.063, -13.581], [0.114, 2.786, -13.588], [4.146, 6.545, -13.528], [7.782, 6.79, -13.466], [5.599, 1.173, -12.619], [0.05, 9.093, -11.706], [5.912, 5.409, -11.639], [3.832, 8.835, -11.643], [1.969, 5.474, -11.472], [5.742, 12.115, -11.372], [1.88, 12.185, -11.305], [3.746, 2.383, -11.286], [0.014, 2.258, -11.246], [0.037, 6.758, -10.746], [3.953, 6.614, -10.72], [5.746, 9.876, -10.672], [3.806, 0.035, -10.632], [1.964, 9.926, -10.608], [7.65, 13.301, -10.552], [5.763, 3.366, -10.465], [1.864, 3.392, -10.413], [0.028, 6.697, -8.338], [3.886, 6.648, -8.322], [5.768, 9.976, -8.298], [1.939, 9.979, -8.257], [3.851, 13.335, -8.261], [7.668, 13.319, -8.207], [5.777, 3.336, -8.15], [1.921, 3.339, -8.112], [5.79, 7.771, -7.49], [1.959, 7.762, -7.492], [3.858, 11.097, -7.48], [-0.002, 11.076, -7.475], [-0.001, 4.491, -7.45], [1.918, 1.091, -7.447], [5.76, 1.107, -7.437], [3.859, 4.463, -7.438], [5.77, 7.773, -5.104], [1.923, 7.773, -5.104], [0.0, 11.104, -5.104], [5.77, 1.11, -5.104], [3.846, 11.104, -5.104], [1.923, 1.11, -5.104], [0.0, 4.442, -5.104], [3.846, 4.442, -5.104], [0.0, 8.883, -4.318], [3.846, 8.883, -4.318], [1.923, 12.214, -4.318], [0.0, 2.221, -4.318], [5.77, 12.214, -4.318], [3.846, 2.221, -4.318], [1.923, 5.552, -4.318], [5.77, 5.552, -4.318], [0.0, 8.883, -1.963], [3.846, 8.883, -1.963], [1.923, 12.214, -1.963], [0.0, 2.221, -1.963], [5.77, 12.214, -1.963], [3.846, 2.221, -1.963], [1.923, 5.552, -1.963], [5.77, 5.552, -1.963], [1.923, 9.993, -1.178], [5.77, 9.993, -1.178], [3.846, 13.324, -1.178], [1.923, 3.331, -1.178], [0.0, 0.0, -1.178], [5.77, 3.331, -1.178], [3.846, 6.662, -1.178], [0.0, 6.662, -1.178], [1.923, 9.993, 1.178], [5.77, 9.993, 1.178], [3.846, 13.324, 1.178], [1.923, 3.331, 1.178], [7.693, 13.324, 1.178], [5.77, 3.331, 1.178], [3.846, 6.662, 1.178], [7.693, 6.662, 1.178], [3.846, 11.104, 1.963], [0.0, 11.104, 1.963], [5.77, 1.11, 1.963], [3.846, 4.442, 1.963], [1.923, 1.11, 1.963], [0.0, 4.442, 1.963], [5.77, 7.773, 1.963], [1.923, 7.773, 1.963], [3.846, 11.104, 4.318], [7.693, 11.104, 4.318], [5.77, 1.11, 4.318], [3.846, 4.442, 4.318], [1.923, 1.11, 4.318], [7.693, 4.442, 4.318], [5.77, 7.773, 4.318], [1.923, 7.773, 4.318], [5.77, 12.214, 5.104], [1.923, 12.214, 5.104], [0.0, 2.221, 5.104], [5.77, 5.552, 5.104], [3.846, 2.221, 5.104], [1.923, 5.552, 5.104], [0.0, 8.883, 5.104], [3.846, 8.883, 5.104], [1.842, 12.113, 7.394], [1.997, 5.644, 7.42], [3.806, 8.786, 7.428], [3.938, 2.176, 7.45], [7.681, 2.302, 7.475], [5.732, 12.246, 7.499], [5.675, 5.577, 7.508], [7.669, 8.666, 7.522], [5.734, 9.914, 8.095], [2.05, 3.396, 8.052], [1.877, 9.912, 8.184], [3.584, 13.274, 8.358], [0.148, 0.058, 8.363], [5.778, 3.458, 8.505], [-0.002, 6.321, 8.465], [3.838, 6.697, 8.614], [5.63, 1.0, 9.524], [7.514, 10.945, 9.795], [3.882, 10.7, 9.939], [2.343, 4.478, 10.093], [6.207, 7.875, 10.256], [1.621, 7.876, 10.174], [0.65, 2.475, 10.308], [3.47, 0.126, 10.827], [0.278, -0.018, 10.914], [5.812, 3.513, 10.995], [0.282, 5.525, 10.916], [3.545, 2.684, 11.384], [5.546, 12.241, 11.381], [3.89, 7.658, 11.304], [0.107, 9.43, 11.953], [5.406, 9.984, 12.132], [5.798, 5.674, 12.172], [6.101, 1.257, 12.475], [2.912, 5.416, 12.458], [2.638, 9.7, 12.89], [2.087, 0.994, 12.979], [7.537, 11.875, 13.241], [7.802, 3.832, 13.24], [8.006, 7.178, 13.288], [4.741, 7.726, 13.847], [4.45, 12.184, 13.885], [4.577, 3.378, 13.987], [6.041, 5.525, 14.748], [5.849, 9.965, 14.912], [5.715, 1.088, 15.07], [2.326, 7.669, 15.16], [1.987, 12.193, 14.813], [2.154, 3.278, 15.171], [0.854, 5.457, 15.794], [0.708, 9.791, 15.407], [0.52, 1.168, 15.641], [3.856, 5.479, 16.551], [3.78, 9.807, 16.454], [3.544, 1.199, 16.319], [6.34, 7.596, 16.599], [6.262, 11.998, 16.682], [6.406, 3.556, 16.858], [1.528, 7.768, 17.81], [1.911, 12.135, 17.39], [1.925, 3.219, 18.054], [0.28, 5.374, 18.405], [0.332, 10.123, 18.028], [0.496, 0.976, 18.283], [4.154, 7.675, 18.087], [4.387, 11.904, 18.668], [4.487, 3.665, 18.683]]}, "structure_relaxed_in_r2scan": {"lattice_angstrom": [[7.693, 0.0, 0.0], [0.0, 13.324, 0.0], [1.611, 1.645, 36.077]], "species": ["Sc", "Sc", "Sc", "Sc", "Sc", "Sc", "Sc", "Si", "Sc", "Pt", "Sc", "Si", "Pt", "Si", "Sc", "Pt", "Pt", "Si", "Si", "Si", "Si", "Si", "Sc", "Sc", "Sc", "Si", "Si", "Si", "Si", "Si", "Si", "Si", "Si", "Si", "Si", "Si", "Si", "Si", "Si", "Si", "Si", "Si", "Si", "Si", "Si", "Si", "Si", "Si", "Si", "Si", "Si", "Si", "Si", "Si", "Si", "Si", "Si", "Si", "Si", "Si", "Si", "Si", "Si", "Si", "Si", "Si", "Si", "Si", "Si", "Si", "Si", "Si", "Si", "Si", "Si", "Si", "Si", "Si", "Si", "Si", "Si", "Si", "Si", "Si", "Si", "Si", "Si", "Si", "Si", "Si", "Si", "Si", "Si", "Si", "Si", "Si", "Si", "Si", "Si", "Si", "Si", "Si", "Si", "Si", "Si", "Si", "Si", "Si", "Si", "Si", "Si", "Si", "Si", "Si", "Si", "Si", "Si", "Si", "Si", "Si", "Si", "Si", "Si", "Si", "Si", "Si", "Si", "Si", "Si", "Si", "Si", "Si", "Si", "Si", "Si", "Si", "Si", "Sc", "Sc", "Sc", "Si", "Sc", "Sc", "Sc", "Pt", "Pt", "Pt", "Pt", "Si", "Si", "Pt", "Si", "Pt", "Si", "Sc", "Sc", "Sc", "Sc", "Sc", "Sc", "Sc", "Sc", "Sc", "Sc", "Pt", "Pt", "Pt", "Pt", "Pt", "Pt", "Sc", "Sc", "Sc", "Sc", "Sc", "Sc", "Sc", "Sc", "Sc", "Sc", "Sc", "Sc", "Pt", "Pt", "Pt", "Pt", "Pt", "Pt"], "cartesian_positions_angstrom": [[3.757, 12.891, -17.243], [3.954, 7.842, -16.717], [3.877, 4.442, -16.303], [0.566, 8.443, -16.308], [0.883, 12.026, -16.224], [5.583, 10.592, -16.205], [0.494, 4.183, -15.95], [6.129, 6.207, -15.71], [5.586, 1.742, -15.701], [2.127, 6.48, -15.217], [2.357, 1.474, -14.76], [5.819, 8.428, -14.535], [3.731, 12.28, -14.664], [7.508, 0.364, -14.356], [2.818, 9.557, -14.324], [7.652, 10.056, -14.058], [6.078, 4.452, -13.946], [2.095, 4.504, -13.729], [5.906, 11.86, -13.727], [4.08, 3.242, -13.641], [1.535, 12.023, -13.622], [0.016, 2.673, -13.665], [4.166, 6.553, -13.525], [7.811, 6.811, -13.499], [5.514, 1.065, -12.706], [0.018, 9.101, -11.72], [5.915, 5.422, -11.633], [3.802, 8.836, -11.654], [1.949, 5.483, -11.478], [5.72, 12.089, -11.319], [1.874, 12.174, -11.326], [3.747, 2.383, -11.282], [0.002, 2.227, -11.299], [0.02, 6.784, -10.738], [3.937, 6.625, -10.709], [5.72, 9.849, -10.661], [3.788, 0.029, -10.62], [1.94, 9.917, -10.615], [7.647, 13.287, -10.556], [5.772, 3.361, -10.495], [1.843, 3.389, -10.438], [0.024, 6.696, -8.336], [3.874, 6.646, -8.318], [5.752, 9.967, -8.295], [1.926, 9.985, -8.266], [3.842, 13.328, -8.254], [7.664, 13.315, -8.212], [5.78, 3.33, -8.174], [1.913, 3.328, -8.13], [5.782, 7.764, -7.486], [1.95, 7.77, -7.489], [3.846, 11.094, -7.474], [-0.014, 11.074, -7.475], [-0.004, 4.488, -7.453], [1.911, 1.087, -7.446], [5.755, 1.106, -7.439], [3.856, 4.454, -7.448], [5.77, 7.773, -5.104], [1.923, 7.773, -5.104], [0.0, 11.104, -5.104], [5.77, 1.11, -5.104], [3.846, 11.104, -5.104], [1.923, 1.11, -5.104], [0.0, 4.442, -5.104], [3.846, 4.442, -5.104], [0.0, 8.883, -4.318], [3.846, 8.883, -4.318], [1.923, 12.214, -4.318], [0.0, 2.221, -4.318], [5.77, 12.214, -4.318], [3.846, 2.221, -4.318], [1.923, 5.552, -4.318], [5.77, 5.552, -4.318], [0.0, 8.883, -1.963], [3.846, 8.883, -1.963], [1.923, 12.214, -1.963], [0.0, 2.221, -1.963], [5.77, 12.214, -1.963], [3.846, 2.221, -1.963], [1.923, 5.552, -1.963], [5.77, 5.552, -1.963], [1.923, 9.993, -1.178], [5.77, 9.993, -1.178], [3.846, 13.324, -1.178], [1.923, 3.331, -1.178], [0.0, 0.0, -1.178], [5.77, 3.331, -1.178], [3.846, 6.662, -1.178], [0.0, 6.662, -1.178], [1.923, 9.993, 1.178], [5.77, 9.993, 1.178], [3.846, 13.324, 1.178], [1.923, 3.331, 1.178], [7.693, 13.324, 1.178], [5.77, 3.331, 1.178], [3.846, 6.662, 1.178], [7.693, 6.662, 1.178], [3.846, 11.104, 1.963], [0.0, 11.104, 1.963], [5.77, 1.11, 1.963], [3.846, 4.442, 1.963], [1.923, 1.11, 1.963], [0.0, 4.442, 1.963], [5.77, 7.773, 1.963], [1.923, 7.773, 1.963], [3.846, 11.104, 4.318], [7.693, 11.104, 4.318], [5.77, 1.11, 4.318], [3.846, 4.442, 4.318], [1.923, 1.11, 4.318], [7.693, 4.442, 4.318], [5.77, 7.773, 4.318], [1.923, 7.773, 4.318], [5.77, 12.214, 5.104], [1.923, 12.214, 5.104], [0.0, 2.221, 5.104], [5.77, 5.552, 5.104], [3.846, 2.221, 5.104], [1.923, 5.552, 5.104], [0.0, 8.883, 5.104], [3.846, 8.883, 5.104], [1.836, 12.123, 7.394], [2.027, 5.631, 7.441], [3.856, 8.769, 7.418], [3.934, 2.146, 7.457], [7.646, 2.28, 7.467], [5.753, 12.226, 7.511], [5.685, 5.578, 7.501], [7.723, 8.642, 7.507], [5.793, 9.892, 8.066], [2.048, 3.38, 8.055], [1.932, 9.911, 8.19], [3.598, 13.221, 8.385], [0.151, 0.07, 8.375], [5.753, 3.476, 8.526], [0.015, 6.326, 8.444], [3.868, 6.716, 8.628], [5.605, 0.996, 9.518], [7.569, 10.941, 9.764], [3.988, 10.613, 9.982], [2.358, 4.376, 10.128], [6.265, 7.915, 10.277], [1.655, 7.849, 10.168], [0.528, 2.49, 10.248], [3.538, -0.007, 10.876], [0.324, -0.018, 10.933], [5.791, 3.484, 11.008], [0.265, 5.501, 10.89], [3.565, 2.578, 11.365], [5.623, 12.184, 11.396], [3.921, 7.677, 11.313], [0.196, 9.422, 11.951], [5.492, 9.909, 12.212], [5.81, 5.663, 12.159], [6.108, 1.212, 12.495], [2.979, 5.382, 12.405], [2.703, 9.71, 12.876], [2.138, 0.947, 12.946], [7.592, 11.864, 13.238], [7.852, 3.789, 13.243], [8.112, 7.126, 13.23], [4.777, 7.723, 13.881], [4.504, 12.196, 13.88], [4.628, 3.342, 13.92], [6.059, 5.505, 14.707], [5.841, 9.985, 15.023], [5.714, 1.113, 15.146], [2.368, 7.66, 15.229], [2.042, 12.184, 14.799], [2.188, 3.345, 15.155], [0.807, 5.479, 15.822], [0.714, 9.73, 15.274], [0.533, 1.186, 15.549], [3.847, 5.446, 16.478], [3.745, 9.791, 16.505], [3.494, 1.224, 16.328], [6.278, 7.572, 16.663], [6.164, 12.097, 16.742], [6.35, 3.492, 16.868], [1.411, 7.775, 17.813], [1.822, 12.106, 17.385], [1.803, 3.228, 18.059], [0.091, 5.419, 18.391], [0.098, 10.099, 17.868], [0.349, 0.94, 18.177], [4.013, 7.624, 18.09], [4.283, 11.916, 18.752], [4.363, 3.729, 18.705]]}}], "notes_on_the_results": {"notes": ["in 1 of its 2 cells the two crystals have mixed, so the interface isn't abrupt: the barrier there is that of the mixed layer found, and not of the contact's own crystal and face, and the interface energy includes the heat of that reaction, as far as this thin cell and short search let it go", "the search could add or remove atoms at the chemical potentials given, as if from a reservoir, and the interface energy includes what that gained; had the two crystals been their only source, with pure elements left over, the same cells would give 0.06 J/m², or less if those elements reacted in turn"]}, "run_times": ["structure search with the learned potential PET-MAD, 2 runs (100 to 188 atoms): 560 to 1,220 s each on 16 vCPUs (AMD EPYC).", "r²SCAN relaxation in our DFT code, 2 runs (100 to 188 atoms): 53 to 284 s each on 16 vCPUs (AMD EPYC, Intel Xeon).", "r²SCAN single point in our DFT code (100 atoms): 179 s on 16 vCPUs (AMD EPYC).", "r²SCAN single point in our DFT code (188 atoms): 198 s on 16 vCPUs (Intel Xeon)."]}